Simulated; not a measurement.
{"formula": "Li4CeSc3Se8", "space_group": "R-3m", "property": "effective masses", "method": {"name": "r²SCAN without spin–orbit coupling or phonons, as the bare bands' conductivity masses, averaged over each edge's carriers at 300 K", "program": "The DFT code and BoltzTraP2 26.3.1", "known_error": "We have no test on magnets or on bands as narrow as its holes', whose masses depend strongly on the functional, and whose real carriers often hop as small polarons."}, "notes": ["A carrier's mass is the harmonic mean over directions.", "The distance to the next band is the least at one k-point, among the states within 0.1 eV of the edge.", "A density-of-states mass is that of one band with both spins which would hold as many carriers.", "The moments are held in their order, which a real crystal may have lost at 300 K. Another order, even of nearly the same energy, can halve or double a heavy mass.", "Values are capped at 50 mₑ. A heavier mass is only rough, and the interpolation's noise can make it far too light.", "The calculated cell is nearly 4 copies of a smaller one. That folds the bands, so the next band can be the same one, brought from another wavevector.", "The remaining notes are on the crystal's structure and ground state.", "r²SCAN leaves the 4f electron of trivalent Ce at the Fermi level, which can make an insulator a metal. A partly filled 4f shell has several states in r²SCAN, and a calculation can end in one that is up to 0.1 eV per atom above the lowest.", "Beside the open 4f shell of trivalent Ce, Eu or Yb, the gap in r²SCAN usually opens at the 4f levels, and was 4 to 8 times too narrow in our tests on five oxides.", "r²SCAN can choose the wrong magnetic order, or give one to a crystal that really has none."], "caution": "Some of these results are doubtful; see the notes after them.", "values": {"electron_mass_mₑ": 0.71, "electron_masses_by_direction_mₑ": {"in the ab plane": 0.61, "along c": 1.0}, "electron_density_of_states_mass_mₑ": 0.88, "effective_density_of_conduction_states_at_300_K_per_cm3": 2.1e+19, "distance_to_the_next_conduction_band_of_its_spin_eV": 0.0, "distance_to_the_conduction_bottom_of_the_other_spin_eV": 0.03, "hole_mass_mₑ": "over 50", "hole_masses_by_direction_mₑ": {"in the ab plane": "over 50", "along c": "over 50"}, "hole_density_of_states_mass_mₑ": 18, "effective_density_of_valence_states_at_300_K_per_cm3": 1.8e+21, "distance_to_the_next_valence_band_of_its_spin_eV": 1.49, "distance_to_the_valence_top_of_the_other_spin_eV": 1.47}, "structure": {"cell": {"a": 7.926, "c": 19.289}, "sites": [["Li", "3a", 0, 0, 0], ["Li", "9e", 0.5, 0, 0], ["Ce", "3b", 0, 0, 0.5], ["Sc", "9d", 0.5, 0, 0.5], ["Se", "6c", 0, 0, 0.2461], ["Se", "18h", 0.1571, 0.8429, 0.0842]], "relaxed_in": "r²SCAN", "starting_structure": "a calculated one from the Alexandria database"}, "ground_state": {"method": "r²SCAN", "program": "dft", "energy_above_hull_meV_per_atom": 24, "magnetic_order": "ferromagnetic", "kind_of_order_is_decided_in_this_method": false}, "notes_on_the_results": {"notes": ["Two bands of one spin meet at the conduction bottom, to within 5 meV.", "Holes: 150 mₑ in the ab plane and 430 along c, with a harmonic mean of 190. Their density-of-states mass, that of one band with both spins which would hold as many carriers as all their valleys do, is 17.6 mₑ. At the edge's own wavevector, the next band of its spin lies 1.64 eV lower. Among the states within 0.1 eV of the edge, that vertical distance falls to about 1.49 eV. The other spin's edge lies about 1.47 eV lower.", "The gap of these bands, 0.19 eV, is well under HSE06's, 2.16, so their edges may be other states than the real ones, or have other shapes.", "The conduction band may be cerium's 4f, which r²SCAN misplaces.", "The remaining notes are on the crystal's structure and ground state.", "The magnetic order is undecided, since the states that were compared may fill their orbitals differently."]}, "run_times": {"this_property": ["r²SCAN single point with band energies, 7 runs (16 atoms, 9×9×9 k-mesh, spin-polarised): from 2.3 min (bands at 28 k-points) to 4.2 min (bands at 320 k-points) on 16 vCPUs (Intel Xeon), summing to 22 min.", "BoltzTraP2, band interpolation and Boltzmann transport (16 atoms, 7 bands, 217 irreducible k-points): 4 s on 4 vCPUs (AMD EPYC).", "Together these used 6.0 vCPU-hours."]}}